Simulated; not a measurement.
{"formula": "Sc2MnGeC", "space_group": "P4/mmm", "property": "relaxed structure and formation energy", "method": {"name": "r²SCAN", "program": "dft", "known_error": "On magnetic metals in our tests, it missed measured formation enthalpies by 0.08 eV per atom and volumes by 2% on average. Its competing phases and elements may have used any of our builds. Put on one zero, their energies agreed within 0.13 meV per atom in nine of ten, but about one magnetic run in fifty ended in another state."}, "notes": ["A learned potential took the relaxation's first steps, and DFT finished it. No distortion of lower symmetry was looked for, except any that an order of spins or orbitals brings, so the crystal may be unstable against one.", "The hull is built from a list of measured and predicted phases of these elements, in the same method. Most of those were relaxed by a learned potential and then loosely by DFT, which in a few left the potential's cell as it was.", "In our tests the cohesive energies of 22 transition metals missed by 0.4 eV per atom on average, and a compound carries its elements' errors in proportion.", "The states at the Fermi level are averaged over about 0.1 eV.", "Our list of phases has no other structure of this formula, so none was compared.", "r²SCAN can give a metal moments that are too large, or that the real one lacks, and can choose the wrong order."], "caution": "Some of these results are doubtful; see the notes after them.", "structure": {"cell": {"a": 4.488, "c": 3.974}, "sites": [["Sc", "2e", 0, 0.5, 0.5], ["Mn", "1a", 0, 0, 0], ["Ge", "1c", 0.5, 0.5, 0], ["C", "1b", 0, 0, 0.5]], "relaxed_in": "r²SCAN", "before_relaxation": {"source": "a calculated one from the Alexandria database", "space_group": "P4/mmm", "cell": {"a": 4.511, "c": 3.744}, "sites": [["Sc", "2e", 0, 0.5, 0.5], ["Mn", "1a", 0, 0, 0], ["Ge", "1c", 0.5, 0.5, 0], ["C", "1b", 0, 0, 0.5]]}}, "values": {"formation_energy_eV_per_atom": -0.679, "energy_above_hull_meV_per_atom": 0, "cohesive_energy_eV_per_atom": 5.23, "band_gap_eV": 0.0, "states_at_fermi_level_per_eV_per_atom": 0.15, "unenhanced_sommerfeld_coefficient_mJ_per_K2_per_mol_of_atoms": 0.36, "density_g_per_cm3": 4.76, "volume_Å3_per_atom": 16.01, "magnetic_order": "antiferromagnetic", "kind_of_order_is_decided_in_this_method": true, "net_moment_μB_per_formula_unit": 0.0, "dimensions_of_bonding": 3, "is_polar": false, "nearest_neighbours_Å": {"Mn–C": 1.99, "Sc–C": 2.24, "Sc–Ge": 3.0}, "neighbours": {"Sc": "2 C at 2.24 Å (180° apart), 4 Mn at 3.00 Å, 4 Ge at 3.00 Å and 4 Sc at 3.17 Å", "Mn": "2 C at 1.99 Å (180° apart), 8 Sc at 3.00 Å and 4 Ge at 3.17 Å", "Ge": "8 Sc at 3.00 Å and 4 Mn at 3.17 Å [cuboctahedron]", "C": "2 Mn at 1.99 Å (180° apart) and 4 Sc at 2.24 Å [CMn₂Sc₄ octahedron]"}, "shortest_distances_of_other_pairs_Å": {"Mn–Mn": 3.97, "Ge–Ge": 3.97}, "lowest_mixture_of_other_formulas": [{"formula": "ScMnGe", "space_group": "Pnma", "share_of_atoms": 0.48, "formation_energy_eV_per_atom": -0.687, "structure_is_by_analogy": true}, {"formula": "Sc3MnC4", "space_group": "Immm", "share_of_atoms": 0.32, "formation_energy_eV_per_atom": -0.554, "structure_is_by_analogy": true}, {"formula": "Sc3GeC", "space_group": "Pm-3m", "share_of_atoms": 0.2, "formation_energy_eV_per_atom": -0.851, "structure_is_by_analogy": true}], "energy_above_that_mixture_meV_per_atom": -2}, "notes_on_the_results": {"notes": ["The formation energy is relative to hcp Sc (ferromagnetic in r²SCAN, unlike the real metal; the moments lower that metal by about 40 meV per Sc atom), antiferromagnetic δ-Mn (lower in r²SCAN than its usual form), diamond Ge and graphite.", "In its magnetic order, a distortion strains the crystal by up to 0.3%, which is averaged out in the structure that is given.", "Its electrons could fill whole bands, but these overlap the next by at least 0.70 eV."]}, "run_times": {"relaxation_and_ground_state": ["The learned potential PET-OMat, first guess at the structure, which DFT may not use (5 atoms): 10 s on 4 vCPUs (Intel Xeon).", "r²SCAN single point, 9 runs (spin-polarised): from 5 s (5 atoms, 108 k-points) to 18 s (10 atoms, 192 k-points, light settings) on 4 vCPUs, summing to 1.8 min.", "r²SCAN single point (10 atoms, 540 k-points, spin-polarised): 16 s on 16 vCPUs (AMD EPYC).", "r²SCAN relaxation, 2 runs (5 atoms, spin-polarised): 13 s (432 k-points, 4 steps) and 20 s (490 k-points, 6 steps) on 4 vCPUs (AMD EPYC).", "r²SCAN relaxation (10 atoms, 216 k-points, spin-polarised, 5 steps): 14 s on 16 vCPUs (AMD EPYC).", "r²SCAN single point with band energies (10 atoms, 540 k-points, bands at 247 k-points, spin-polarised): 27 s on 16 vCPUs (AMD EPYC).", "Together these used 25 vCPU-minutes."]}}